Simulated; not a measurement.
{"formula": "TlZnInS3", "space_group": "P2_1/m", "property": "effective masses", "method": {"name": "r²SCAN+rVV10 without spin–orbit coupling or phonons, as the bare bands' conductivity masses, averaged over each edge's carriers at 300 K", "program": "The DFT code and BoltzTraP2 26.3.1", "known_error": "In our tests against HSE06 with spin–orbit coupling, r²SCAN's mean masses were 8% off for the electrons of 12 semiconductors and 13% off for the holes of nine, which were mostly too light."}, "notes": ["A carrier's mass is the harmonic mean over directions.", "The distance to the next band is the least at one k-point, among the states within 0.1 eV of the edge.", "Spin–orbit coupling on its heavy atoms can change the masses markedly.", "Coordinates of k are in the reciprocal axes of the conventional cell.", "The remaining notes are on the crystal's structure and ground state.", "The gap in r²SCAN+rVV10 is typically 20 to 30% too narrow, by our tests."], "values": {"electron_mass_mₑ": 0.49, "electron_masses_by_direction_mₑ": {"at 5° from the normal to the bc plane": 0.29, "along b": 0.48, "at 5° from c": 1.8}, "electron_density_of_states_mass_mₑ": 0.99, "effective_density_of_conduction_states_at_300_K_per_cm3": 2.5e+19, "conduction_bottom_at": "near k = (0.5, 0.45, 0)", "distance_to_the_next_conduction_band_eV": 0.0, "hole_mass_mₑ": 0.82, "hole_masses_by_direction_mₑ": {"along a": 0.43, "along b": 0.81, "normal to the ab plane": 8.1}, "hole_density_of_states_mass_mₑ": 2.7, "effective_density_of_valence_states_at_300_K_per_cm3": 1.1e+20, "valence_top_at": "near k = (0.51, 0.12, −0.24)", "distance_to_the_next_valence_band_eV": 0.03}, "structure": {"cell": {"a": 8.521, "b": 3.817, "c": 9.19, "beta": 106.61}, "sites": [["Tl", "2e", 0.2112, 0.25, 0.2379], ["Zn", "2e", 0.0825, 0.25, 0.6075], ["In", "2e", 0.6654, 0.25, 0.1265], ["S", "2e", 0.1228, 0.25, 0.8672], ["S", "2e", 0.5305, 0.25, 0.8359], ["S", "2e", 0.797, 0.25, 0.4632]], "relaxed_in": "r²SCAN+rVV10", "starting_structure": "a calculated one from the Alexandria database"}, "ground_state": {"method": "r²SCAN+rVV10", "program": "dft", "energy_above_hull_meV_per_atom": 75, "magnetic_order": "none"}, "run_times": {"this_property": ["r²SCAN+rVV10 single point with band energies, 6 runs (12 atoms, 36 k-points): from 8 s (bands at 275 k-points) to 13 s (bands at 266 k-points) on 16 vCPUs, summing to 60 s.", "r²SCAN+rVV10 single point with band energies (12 atoms, 36 k-points, bands at 1 k-point): 5 s on 4 vCPUs (AMD EPYC).", "BoltzTraP2, band interpolation and Boltzmann transport (12 atoms, 5 bands, 736 irreducible k-points): 27 s on 4 vCPUs (AMD EPYC).", "Together these used 18 vCPU-minutes."]}}